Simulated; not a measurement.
{"formula": "USi3", "space_group": "Pm-3m", "property": "relaxed structure and ground state", "method": {"name": "BEEF-vdW", "program": "VASP 6.6.1", "in_general": "The crystal is relaxed with density functional theory in VASP, a plane-wave PAW code, using BEEF-vdW, a nonlocal van der Waals functional that was trained on molecules, solids and surfaces, with spin. DFT starts from a learned potential's guess (PET-MAD or PET-OMat) where that lies near the starting structure, and from the starting structure too where the guess goes far. A few collinear magnetic orders are tried wherever a moment survives, and the relaxation keeps the starting symmetry unless such an order lowers it. All this is at 0 K, for perfectly ordered crystals, without zero-point energy, spin–orbit coupling or a Hubbard U. VASP gives the energies, forces and stresses, and our own optimiser moves the atoms and the cell, with the stress corrected for the finite cutoff.", "caveats": ["Spin–orbit coupling, which is left out, splits the 5f bands of uranium, and DFT can miss strong correlation in them, so the real states at the Fermi level may be quite different."]}, "notes": ["Uranium has no stable isotope, so this crystal is radioactive."], "structure": {"cell": {"a": 4.023}, "sites": [["U", "1a", 0, 0, 0], ["Si", "3c", 0, 0.5, 0.5]], "relaxed_in": "BEEF-vdW", "starting_structure": "a measured one from the Crystallography Open Database", "before_relaxation": {"space_group": "Pm-3m", "cell": {"a": 4.036}, "sites": [["U", "1a", 0, 0, 0], ["Si", "3c", 0, 0.5, 0.5]]}}, "values": {"volume_Å3_per_atom": 16.28, "density_g_per_cm3": 8.22, "formation_energy_eV_per_atom": -0.37, "band_gap_eV": 0.0, "magnetic_order": "none"}, "measured": ["Measured at an unlisted temperature: a = 4.036 Å (Fiz.-Khim. Splavov Tugoplavkikh Soedin. Toriem Uranom, page 123, 1972; COD 1539619). The relaxed volume is 1.0% smaller."], "notes_on_the_results": {"notes": ["Relaxed USi₃: space group Pm-3m, 4 atoms in the primitive cell, 16.28 Å³ per atom, 8.22 g/cm³", "Neighbours: U has 12 Si at 2.84 Å [cuboctahedron]. Si has 4 U at 2.84 Å and 8 Si at 2.84 Å [cuboctahedron].", "Formation energy: −0.370 eV per atom, from α-U (space group Cmcm) and Si (space group Fd-3m).", "Magnetism: no moments survive from a start with parallel spins.", "Band gap (BEEF-vdW): none, so it is a metal. The density of states at the Fermi level, averaged over about 0.1 eV, is 0.84 per eV per atom. Spin–orbit coupling, which is left out, splits the 5f bands of uranium, and DFT can miss strong correlation in them, so the real states at the Fermi level may be quite different."]}, "run_times": {"this_calculation": ["VASP, BEEF-vdW single point (4 atoms, 5×5×5 k-mesh, spin-polarised, light settings): 71 s on 16 vCPUs (AMD EPYC).", "The learned potential PET-OMat, finite-difference Hessian to precondition DFT's relaxation, 2 runs (4 atoms): 6 s each on 4 vCPUs (Intel Xeon).", "VASP, BEEF-vdW relaxation, 2 runs (4 atoms, 3 steps): 29 s (500 k-points) and 47 s (13×13×13 k-mesh) on 16 vCPUs (AMD EPYC).", "VASP, BEEF-vdW single point with band energies (4 atoms, 686 k-points, bands at 78 k-points): 20 s on 16 vCPUs (AMD EPYC).", "Together these used 45 vCPU-minutes."]}}